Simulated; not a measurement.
{"formula": "Rh", "space_group": "Fm-3m", "property": "the elastic constants, and the bulk, shear and Young's moduli, in a hybrid", "method": {"name": "small strains in a hybrid, starting from the crystal as relaxed in PBE0", "program": "dft", "run_in": "PBE0", "as_run": ["The DFT code strained the relaxed crystal in PBE0. Its stresses are corrected for a coarse k-mesh by runs of r²SCAN. r²SCAN has next to no gap there, so that correction is rough. With unscreened exchange a metal's shear constants may be further off."], "in_general": "The crystal is strained slightly along each independent direction, in the hybrid that relaxed it and its own magnetic order. Each cell's atoms are relaxed on a coarse k-mesh, and r²SCAN's change of stress on a fine one corrects for that, except in a magnetic or correlated insulator, or where a strain nearly closes r²SCAN's gap. The moduli are Hill's means at 0 K. The DFT code relaxes the crystal and each strained cell's atoms, and gives the stresses. Our own scripts combine them and fit the constants."}, "caution": "Some of these results are doubtful; see the notes after them.", "values": {"bulk_modulus_in_GPa": 295, "shear_modulus_in_GPa": 181, "Young's_modulus_in_GPa": 450}, "structure": {"cell": {"a": 3.78}, "sites": [["Rh", "4a", 0, 0, 0]], "relaxed_in": "PBE0", "starting_structure": "a measured one from the Crystallography Open Database"}, "notes_on_the_results": {"notes": ["The DFT code strained the relaxed crystal in PBE0. Its stresses are corrected for a coarse k-mesh by runs of r²SCAN. r²SCAN has next to no gap there, so that correction is rough. With unscreened exchange a metal's shear constants may be further off.", "Elastic constants in GPa (atoms relaxed under strains of about 2%): C₁₁ = 479, C₁₂ = 202, C₄₄ = 216.", "A polycrystal, by Hill's mean: bulk modulus 295 GPa, shear modulus 181 GPa, Young's modulus 450 GPa, Poisson's ratio 0.25.", "With 4,913 k-points on the coarse mesh in place of 3,375, the bulk and shear moduli are 295 and 176 GPa, and single strains' stiffnesses move by up to 5%.", "Held at the hybrid's lattice and not its own, and with its atoms relaxed, r²SCAN gives a bulk modulus of 307 GPa and a shear modulus of 172 GPa."], "on_the_method": {"caveats": ["With 4,913 k-points on the coarse mesh in place of 3,375, the bulk and shear moduli are 295 and 176 GPa, and single strains' stiffnesses move by up to 5%."]}}, "run_times": {"this_calculation": ["r²SCAN relaxation in a fixed cell for the elastic constants (1 atom, 30×30×30 k-mesh, 1 step): 5 s on 4 vCPUs (Intel Xeon).", "r²SCAN relaxation in a fixed cell for the elastic constants, 2 runs (1 atom, 30×30×30 k-mesh, 1 step): 15 to 16 s each on 16 vCPUs (Intel Xeon).", "PBE0 relaxation in a fixed cell for the elastic constants, 2 runs (1 atom, 15×15×15 k-mesh, 1 step): 40 to 86 s each on 16 vCPUs (AMD EPYC).", "r²SCAN single point for the elastic constants, 6 runs (1 atom): from 3 s (15×15×15 k-mesh) to 20 s (30×30×30 k-mesh) on 4 vCPUs (Intel Xeon), summing to 52 s.", "PBE0 single point for the elastic constants, 2 runs (1 atom, 17×17×17 k-mesh): 75 s to 2.0 min each on 16 vCPUs.", "Together these used 98 vCPU-minutes."]}}